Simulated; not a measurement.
{"formula": "Zr2Ni6Zn", "space_group": "C2/m", "property": "Bader charges", "method": {"name": "r²SCAN, with Bader's analysis of the density", "program": "our DFT code", "known_error": "In our tests on over 100 crystals, our DFT code's and VASP's mean charges of an element differed by 0.01 e in the median, and by about 0.3 e at most, in perchlorates, where our DFT code's match a calculation with all the electrons."}, "notes": ["A Bader charge is not an oxidation state: in a salt it's usually smaller, and in an alloy it also counts how the atoms share the space.", "Our own script averages the atoms' charges, and gives any maximum of the density on a bond between two like atoms of a non-metal or metalloid to those atoms.", "Electrons between the atoms, as in an electride, count as an atom's unless the density has a maximum there."], "values": {"mean_charges_e": {"Zr": 1.59, "Ni": -0.52, "Zn": -0.09}, "mean_basin_volumes_Å3": {"Zr": 13.3, "Ni": 13.0, "Zn": 11.9}}, "structure": {"cell": {"a": 4.739, "b": 8.129, "c": 6.296, "beta": 105.62}, "sites": [["Zr", "4i", 0.3913, 0, 0.7213], ["Ni", "4e", 0.25, 0.25, 0], ["Ni", "8j", 0.1206, 0.1692, 0.3451], ["Zn", "2a", 0, 0, 0]], "relaxed_in": "r²SCAN", "starting_structure": "a calculated one, made by putting other elements into a structure from the Materials Project or the Crystallography Open Database and relaxing it with the learned potential PET-OMat"}, "ground_state": {"method": "r²SCAN", "program": "our DFT code", "energy_above_hull_meV_per_atom": 30, "magnetic_order": "none"}, "run_times": {"this_property": ["Our DFT code, r²SCAN single point with Bader charges (9 atoms, 756 k-points): 19 s on 16 vCPUs (AMD EPYC)."]}}